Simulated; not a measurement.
{"material": "amorphous SiO₂/largely crystalline HfO₂ with an oxide layer of 75% Mo and 25% Pa", "family": "dipole layers between amorphous silica and largely crystalline hafnia", "design": {"dopant": "Pa", "codopant": "Mo", "share": 75}, "added_cations_1e14_per_cm2": {"Mo": 5.44, "Pa": 1.81}, "method": "Learned potentials made this structure. NEP89 quenched the two films, and PET-MAD relaxed them, and then, with every mass set to 25 u, melted the middle of the stack at 5000 K, held it at 3200 K for 4.5 ps, cooled it to 1400 K in 9 ps and then to 100 K, and relaxed it. r²SCAN at 500 eV (PAW, Γ point, dipole correction) then relaxed it for up to 12 steps, towards 0.12 eV/Å. Atoms tagged 0 stayed where the potentials put them, and those tagged 2 moved as one body. The undoped stacks' and crystalline oxides' values were calculated beforehand in the DFT code, with the same PAW files. A threshold shift is the vacuum step of a blank, which is the same stack with a layer of HfO₂, less this stack's.", "check_against_measurements": "This method missed its check: for six elements, differences between mean shifts were 0.32 V off, where 0.25 was allowed and predicting no change gives 0.44. That supports a large change's direction, and not its size. The other quantities are unchecked. No measured shift was compared for Mo. No measured shift was compared for Pa.", "limits": "There is no silicon channel, gate metal or fixed charge, and the layer was put at the interface by hand. The potentials have no explicit long-range electrostatics. PET-MAD's energies favour large dipoles more than r²SCAN's do, so it probably exaggerates differences between layers. The slab's free faces can set its gap. The melt's height is fixed by an assumed volume for each oxide, which the added thickness mostly repeats.", "note": "This is one small glass. Its step scatters from glass to glass by 0.6 to 1.2 V, depending on the layer, so only the mean of many is a prediction. A state's shares are as the DFT code divides it among the atoms, and another division would give other shares.", "zero_of_the_shifts": "The blank only adds HfO₂ to HfO₂, which should shift nothing, yet its vacuum step lies 0.26 ± 0.05 V from that of the stack with no layer, for an unknown cause. So the zero of these shifts is unsure by about that much, and those from the blank were mostly more negative than the measured ones. This layer's mean shift is negative from the blank and positive from the stack with no layer, so the calculation doesn't show which way it moves a threshold.", "threshold_shift_of_all_cells_V": {"mean": -0.238, "standard_error": 0.08, "cells": 124, "mean_from_the_stack_with_no_layer": 0.026}, "r2SCAN": {"vacuum_step_hafnia_less_silica_eV": -1.553, "slab_gap_eV": 2.202, "highest_filled_state_shares": {"Si": 0.01, "O": 0.9, "Hf": 0.03, "Mo": 0.0, "Pa": 0.06}, "lowest_empty_state_shares": {"Si": 0.0, "O": 0.37, "Hf": 0.04, "Mo": 0.58, "Pa": 0.01}, "threshold_shift_V": 0.025, "largest_force_left_eV_per_angstrom": 0.091, "dopants": {"Mo": {"effective_coordination_number": 4.24, "oxygen_bond_angstrom": 1.811, "share_of_its_oxygens_on_Si": 0.0, "share_of_its_oxygens_on_Hf": 0.64}, "Pa": {"effective_coordination_number": 3.59, "oxygen_bond_angstrom": 2.042, "share_of_its_oxygens_on_Si": 0.38, "share_of_its_oxygens_on_Hf": 0.25}}, "Si_O_Si_bridges": 46, "oxygens_on_one_Si": 4, "O_O_bonds": 0}, "structure_from_the_learned_potentials": {"cell_angstrom": [10.5, 10.5, 31.0], "elements": "Si O O O O O O O O O Si O Si O O Si Si Si O O O O Si O O O O O Si O O Si O O O Si Si O O O O O O O O Si O Si O O Si Si Si O Si Si Si Si O O Si O O Si O O O Si O O Si O O O Hf Hf Hf O O Hf Hf O O O O Hf O O O Hf O O Hf O O O Hf O O Hf Hf Hf O Hf O O O O Hf O Hf O O O Hf Hf O O O O Hf O Hf O Hf O O O O Hf O O O O O O O Hf O O O O Hf Hf O Mo O Mo O O O O O O Pa O O O O Mo O O O O Mo O O Pa Mo O O Mo O O O", "tags": "1011111110001011000010010010010011111100010010001011111110001100110001112112111111112222111212121212212112212222211121222121221212221121112112221111111111111111111111111111111", "positions_angstrom": [[6.863, 4.338, 11.817], [1.604, 3.578, 8.83], [9.034, 1.716, 9.632], [10.129, 3.839, 10.613], [7.905, 5.516, 12.137], [8.145, 9.777, 10.132], [6.885, 0.08, 12.403], [5.88, 4.731, 10.567], [5.534, 9.335, 10.584], [5.848, 6.997, 9.193], [1.526, 3.075, 7.297], [8.261, 9.441, 5.566], [9.203, 2.554, 10.981], [1.726, 1.472, 7.232], [9.723, 7.314, 12.251], [0.522, 8.161, 11.866], [8.939, 3.014, 6.212], [4.393, 4.19, 7.239], [9.164, 0.213, 7.689], [5.529, 4.785, 6.18], [4.111, 1.02, 10.932], [5.599, 0.946, 6.394], [9.341, 0.075, 6.071], [0.541, 9.641, 12.547], [7.541, 5.536, 7.75], [2.897, 3.779, 6.633], [6.585, 0.347, 19.777], [0.413, 10.182, 5.809], [8.28, 0.438, 9.009], [1.806, 7.208, 12.206], [4.138, 5.215, 8.472], [7.196, 8.347, 6.198], [1.244, 5.965, 9.877], [7.251, 8.039, 11.918], [0.981, 0.466, 10.266], [0.726, 0.632, 11.884], [1.455, 9.537, 9.645], [4.09, 2.603, 13.336], [1.435, 9.415, 8.049], [3.192, 10.084, 6.161], [8.231, 4.339, 5.508], [9.945, 1.599, 12.064], [5.116, 2.912, 7.935], [6.744, 0.899, 8.724], [8.422, 6.785, 9.916], [7.1, 5.345, 6.19], [7.702, 2.66, 7.236], [7.386, 6.855, 8.694], [2.942, 9.275, 10.227], [7.171, 6.848, 5.51], [1.078, 4.35, 10.141], [4.928, 5.793, 9.775], [3.62, 1.272, 12.514], [1.172, 4.218, 20.061], [4.291, 10.148, 10.018], [8.346, 6.916, 11.538], [6.979, 9.485, 11.247], [1.708, 10.411, 6.793], [7.702, 8.119, 7.727], [9.097, 1.572, 5.42], [5.402, 3.094, 14.21], [5.445, 3.784, 15.687], [4.488, 10.1, 8.39], [6.295, 1.896, 7.533], [0.474, 8.436, 10.267], [2.007, 1.334, 12.539], [5.653, 8.899, 6.216], [4.717, 10.113, 6.781], [10.487, 3.394, 6.723], [2.123, 4.45, 11.437], [2.31, 6.083, 11.152], [3.844, 6.404, 10.793], [4.673, 5.934, 25.58], [3.978, 7.702, 19.974], [6.27, 4.138, 17.477], [6.112, 9.438, 24.053], [7.604, 0.934, 18.102], [5.445, 6.153, 17.866], [5.448, 9.115, 18.105], [7.68, 0.809, 21.487], [7.589, 4.11, 21.409], [6.393, 4.427, 19.65], [6.256, 5.772, 21.927], [8.774, 5.911, 21.76], [2.231, 5.936, 25.528], [0.862, 2.437, 24.048], [9.924, 9.436, 25.579], [4.997, 0.687, 23.762], [3.593, 4.868, 19.603], [2.614, 4.161, 21.46], [0.676, 8.89, 18.373], [10.246, 7.687, 23.765], [10.264, 5.866, 20.392], [4.998, 7.686, 23.766], [8.938, 2.444, 21.703], [10.247, 4.187, 23.764], [10.369, 2.495, 20.258], [2.231, 2.437, 25.521], [7.139, 0.094, 16.32], [8.778, 4.185, 25.157], [6.115, 2.436, 24.058], [5.221, 6.001, 20.214], [9.924, 5.936, 25.579], [7.917, 7.768, 21.514], [10.437, 2.833, 18.19], [4.997, 4.185, 23.765], [2.273, 0.684, 23.566], [10.192, 4.197, 15.906], [0.863, 5.937, 24.054], [2.232, 9.44, 25.526], [3.525, 4.184, 25.154], [7.482, 2.439, 25.535], [7.525, 4.182, 23.573], [1.107, 0.749, 20.122], [2.615, 0.839, 21.439], [10.331, 9.603, 20.14], [7.525, 0.692, 23.573], [7.903, 5.177, 17.111], [7.524, 7.686, 23.572], [4.672, 9.436, 25.577], [3.525, 0.685, 25.151], [6.436, 2.432, 21.919], [6.112, 5.935, 24.055], [3.642, 2.49, 21.317], [3.526, 7.685, 25.155], [7.482, 9.44, 25.526], [9.448, 7.709, 20.073], [2.275, 4.188, 23.567], [1.184, 2.486, 21.938], [8.777, 7.686, 25.156], [9.926, 2.435, 25.577], [10.246, 0.686, 23.761], [1.103, 6.022, 21.981], [8.893, 9.585, 21.641], [4.673, 2.434, 25.58], [5.302, 8.102, 15.455], [1.634, 7.134, 19.949], [5.207, 9.35, 20.265], [7.482, 5.937, 25.528], [6.508, 7.683, 20.097], [3.6, 6.107, 21.794], [2.275, 7.686, 23.571], [0.862, 9.436, 24.052], [8.778, 0.686, 25.156], [3.177, 7.655, 17.317], [3.927, 1.331, 17.991], [7.924, 2.834, 17.625], [2.557, 7.636, 21.383], [10.432, 5.612, 18.268], [2.76, 2.595, 17.966], [9.084, 4.198, 19.945], [6.085, 4.141, 13.194], [9.323, 0.138, 17.373], [3.772, 0.33, 19.566], [2.206, 5.25, 17.912], [7.743, 3.03, 11.464], [6.212, 1.704, 14.44], [3.555, 9.371, 21.648], [0.238, 9.442, 15.473], [9.054, 10.377, 15.541], [8.112, 9.319, 14.408], [9.281, 1.354, 14.794], [9.006, 7.817, 16.857], [5.58, 2.091, 17.965], [4.882, 7.75, 17.131], [9.051, 0.823, 19.765], [4.166, 10.483, 13.37], [6.016, 10.15, 14.325], [0.172, 8.15, 16.803], [3.183, 4.899, 16.426], [3.811, 0.394, 16.565], [9.472, 4.19, 17.421], [1.092, 9.073, 21.731], [6.343, 9.496, 21.952], [1.062, 6.726, 16.316]]}, "structure_after_r2SCAN": {"cell_angstrom": [10.5, 10.5, 31.0], "elements": "Si O O O O O O O O O Si O Si O O Si Si Si O O O O Si O O O O O Si O O Si O O O Si Si O O O O O O O O Si O Si O O Si Si Si O Si Si Si Si O O Si O O Si O O O Si O O Si O O O Hf Hf Hf O O Hf Hf O O O O Hf O O O Hf O O Hf O O O Hf O O Hf Hf Hf O Hf O O O O Hf O Hf O O O Hf Hf O O O O Hf O Hf O Hf O O O O Hf O O O O O O O Hf O O O O Hf Hf O Mo O Mo O O O O O O Pa O O O O Mo O O O O Mo O O Pa Mo O O Mo O O O", "tags": "1011111110001011000010010010010011111100010010001011111110001100110001112112111111112222111212121212212112212222211121222121221212221121112112221111111111111111111111111111111", "positions_angstrom": [[6.838, 4.268, 11.801], [1.604, 3.578, 8.83], [9.065, 1.686, 9.643], [10.152, 3.834, 10.625], [7.816, 5.483, 12.188], [8.153, 9.739, 10.093], [6.917, -0.008, 12.383], [5.862, 4.7, 10.561], [5.538, 9.291, 10.549], [5.848, 6.997, 9.193], [1.526, 3.075, 7.297], [8.261, 9.441, 5.566], [9.237, 2.541, 10.978], [1.726, 1.472, 7.232], [9.703, 7.221, 12.241], [0.481, 8.099, 11.85], [8.939, 3.014, 6.212], [4.393, 4.19, 7.239], [9.164, 0.213, 7.689], [5.529, 4.785, 6.18], [4.089, 0.937, 10.936], [5.599, 0.946, 6.394], [9.341, 0.075, 6.071], [0.428, 9.577, 12.536], [7.541, 5.536, 7.75], [2.897, 3.779, 6.633], [6.518, -0.033, 19.668], [0.413, 10.182, 5.809], [8.28, 0.438, 9.009], [1.787, 7.183, 12.208], [4.138, 5.215, 8.472], [7.196, 8.347, 6.198], [1.261, 5.955, 9.883], [7.227, 7.993, 11.879], [0.982, 0.41, 10.287], [0.704, 0.563, 11.896], [1.448, 9.488, 9.644], [4.08, 2.407, 13.365], [1.435, 9.415, 8.049], [3.192, 10.084, 6.161], [8.231, 4.339, 5.508], [9.974, 1.596, 12.077], [5.116, 2.912, 7.935], [6.744, 0.899, 8.724], [8.41, 6.728, 9.925], [7.1, 5.345, 6.19], [7.702, 2.66, 7.236], [7.386, 6.855, 8.694], [2.937, 9.199, 10.213], [7.171, 6.848, 5.51], [1.099, 4.341, 10.147], [4.93, 5.786, 9.772], [3.622, 1.095, 12.526], [1.128, 3.837, 19.942], [4.278, 10.085, 10.003], [8.312, 6.847, 11.544], [6.989, 9.437, 11.188], [1.708, 10.411, 6.793], [7.702, 8.119, 7.727], [9.097, 1.572, 5.42], [5.429, 2.865, 14.172], [5.48, 3.529, 15.647], [4.488, 10.1, 8.39], [6.295, 1.896, 7.533], [0.456, 8.386, 10.253], [2.015, 1.148, 12.6], [5.653, 8.899, 6.216], [4.717, 10.113, 6.781], [10.487, 3.394, 6.723], [2.148, 4.434, 11.438], [2.324, 6.066, 11.159], [3.855, 6.401, 10.803], [4.613, 5.546, 25.478], [3.906, 7.329, 19.918], [6.243, 3.805, 17.453], [6.051, 9.049, 23.952], [7.552, 0.552, 18.008], [5.392, 5.788, 17.792], [5.342, 8.736, 18.029], [7.62, 0.431, 21.382], [7.544, 3.733, 21.317], [6.338, 4.058, 19.594], [6.215, 5.413, 21.835], [8.734, 5.535, 21.668], [2.171, 5.548, 25.427], [0.801, 2.048, 23.947], [9.863, 9.047, 25.478], [4.937, 0.298, 23.661], [3.542, 4.496, 19.527], [2.552, 3.801, 21.363], [0.626, 8.447, 18.271], [10.186, 7.298, 23.664], [10.212, 5.494, 20.29], [4.938, 7.297, 23.665], [8.886, 2.064, 21.608], [10.187, 3.798, 23.662], [10.311, 2.114, 20.15], [2.171, 2.048, 25.42], [7.101, -0.232, 16.203], [8.717, 3.796, 25.056], [6.054, 2.047, 23.957], [5.159, 5.637, 20.146], [9.863, 5.547, 25.478], [7.857, 7.385, 21.41], [10.414, 2.47, 18.078], [4.937, 3.796, 23.664], [2.212, 0.295, 23.465], [10.097, 3.814, 15.792], [0.802, 5.548, 23.952], [2.171, 9.051, 25.425], [3.465, 3.795, 25.053], [7.422, 2.05, 25.434], [7.465, 3.793, 23.471], [1.036, 0.346, 20.033], [2.546, 0.468, 21.348], [10.257, 9.215, 20.0], [7.464, 0.303, 23.472], [7.872, 4.832, 17.092], [7.464, 7.297, 23.47], [4.612, 9.047, 25.476], [3.465, 0.296, 25.05], [6.385, 2.049, 21.817], [6.051, 5.546, 23.954], [3.579, 2.114, 21.24], [3.466, 7.296, 25.054], [7.422, 9.051, 25.425], [9.369, 7.322, 19.968], [2.215, 3.799, 23.466], [1.121, 2.112, 21.829], [8.716, 7.297, 25.054], [9.865, 2.046, 25.476], [10.186, 0.297, 23.66], [1.06, 5.61, 21.878], [8.839, 9.207, 21.519], [4.612, 2.045, 25.479], [5.263, 7.85, 15.385], [1.584, 6.727, 19.851], [5.138, 8.985, 20.172], [7.422, 5.548, 25.427], [6.437, 7.31, 20.007], [3.554, 5.732, 21.727], [2.214, 7.297, 23.47], [0.802, 9.048, 23.95], [8.717, 0.297, 25.055], [3.119, 7.245, 17.207], [3.838, 1.031, 17.944], [7.878, 2.449, 17.552], [2.496, 7.259, 21.288], [10.413, 5.232, 18.163], [2.667, 2.315, 17.94], [9.038, 3.82, 19.858], [6.065, 3.934, 13.153], [9.245, -0.36, 17.365], [3.706, -0.003, 19.484], [2.161, 4.732, 17.812], [7.766, 3.01, 11.42], [6.214, 1.46, 14.405], [3.485, 9.004, 21.559], [0.276, 9.039, 15.42], [9.104, 9.969, 15.508], [8.12, 9.052, 14.3], [9.365, 0.995, 14.874], [9.002, 7.39, 16.656], [5.493, 1.758, 17.888], [4.818, 7.376, 17.022], [8.984, 0.477, 19.664], [4.223, 10.291, 13.33], [6.072, 9.915, 14.247], [0.177, 7.682, 16.694], [3.185, 4.487, 16.342], [3.682, 0.093, 16.537], [9.416, 3.812, 17.321], [1.027, 8.649, 21.605], [6.282, 9.12, 21.851], [1.058, 6.269, 16.184]]}, "run_times": ["melt and quench of 2 cells with the learned potential PET-MAD, 64 runs (175 atoms): 2,319 to 5,600 s each on 4 vCPUs (AMD EPYC, Intel Xeon).", "r²SCAN relaxation, 127 runs (175 atoms): 278 to 2,631 s each on 16 vCPUs (AMD EPYC, Intel Xeon).", "HSE06 single point, 4 runs (175 atoms): 526 to 1,227 s each on 16 vCPUs (AMD EPYC, Intel Xeon)."]}